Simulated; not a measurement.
{"material": "amorphous Hf₀.₉Si₀.₁O₁.₄₅N₀.₃₆ on 4H-SiC", "family": "amorphous insulators on GaN and silicon carbide", "design": {"channel": "4H-SiC", "host": "Hf", "guest": "Si", "share": 0.1, "nitrogen": 0.2}, "what": "one cell of amorphous Hf₀.₉Si₀.₁O₁.₄₅N₀.₃₆", "formula": "Hf34N14O55Si4", "method": "Quenched from the melt with the learned potential PET-MAD, which also gave the vibrations, and relaxed with its cell in r²SCAN (our DFT code). The gap with vibrations is from one snapshot, so its difference from the gap at rest is noisy. A gap is at Γ. It passes over one filled level for every 20 anions, and up to as many empty ones that are spread over fewer than ten atoms. The optical permittivity is from r²SCAN in VASP.", "check_against_measurements": {"summary": "Barriers for holes were compared with 18 photoemission values from three groups, mostly of simple oxides on GaN. A change of insulator within one group's values was 0.63 eV off, against 1.03 eV for predicting no change, but among the metal oxides alone it was hardly better than predicting no change. Barriers for electrons failed the same check (1.6 eV off, no better than no change), and oxynitrides, the interface's own dipole and the other properties are unchecked.", "properties": {"barrier for holes": {"bar": "missed, with an error in a change of 0.63 eV, where 0.5 was allowed and predicting no change gives 1.03", "least_change_taken_as_resolved": "0.65 eV"}}, "failed": {"barrier for electrons": "an error in a change of 1.63 eV, against a bar of 0.50 and 1.60 for predicting no change"}}, "known_limit": "Against 12 measured cases on GaN and SiC, ten of this method's conduction edges were within about 0.8 eV, as often high as low. MgO's was about 3 eV too low, and that of an oxide of Al and Ti 1.5 eV too high. So a change in the barrier for electrons between insulators was no better than predicting none.", "caveats": ["By our own rule, a cell is partly crystallised if its cations' strongest Bragg peak is over half a perfect crystal's. Glassy ones have 0.15 to 0.4 of it, and some lie between.", "The hybrid's gaps of these glasses can miss those of real films by about 2 eV either way. Silica's is 9.9 eV against a measured 8.9 (Afanas'ev and Stesmans, 2000), and MgO's barriers on GaN are 2.3 eV for holes and 0.1 for electrons, against a measured 1.2 and 2.8 (Supardan and colleagues, 2019)."], "quench_ps": 14.1, "partly_crystallised": false, "density_g_cm3": 8.527, "optical_permittivity_zz": 4.42, "gap_ev": {"r2scan": 3.931, "hse06": 4.846, "dielectric_dependent_pbe0": 5.399, "dielectric_dependent_pbe0_with_vibrations": 5.08}, "cations": {"Hf": {"anions_around": 6.294, "median_bond_angstrom": 2.13}, "Si": {"anions_around": 4.0, "median_bond_angstrom": 1.676}}, "largest_force_left_ev_angstrom": 0.04, "structure_from_learned_potential": {"lattice_angstrom": [[11.276, 0.0, 0.0], [0.0, 11.276, 0.0], [0.0, 0.0, 11.276]], "sites_fractional": [["Hf", 0.9234, 0.0428, 0.5015], ["Hf", 0.2405, 0.591, 0.4694], ["Hf", 0.7341, 0.57, 0.2559], ["O", 0.6789, 0.9493, 0.9511], ["Hf", 0.5133, 0.6659, 0.8294], ["O", 0.2215, 0.4166, 0.8222], ["Hf", 0.9827, 0.493, 0.6577], ["Si", 0.1099, 0.1086, 0.269], ["O", 0.9496, 0.598, 0.2798], ["N", 0.1161, 0.7405, 0.434], ["O", 0.0235, 0.0736, 0.1617], ["Hf", 0.745, 0.2598, 0.2498], ["O", 0.2147, 0.0051, 0.2644], ["O", 0.4036, 0.1839, 0.392], ["O", 0.5063, 0.3059, 0.1679], ["O", 0.9982, 0.3328, 0.7432], ["O", 0.6721, 0.8243, 0.5698], ["N", 0.8812, 0.6139, 0.555], ["Hf", 0.8028, 0.4517, 0.9576], ["Hf", 0.2096, 0.6027, 0.7784], ["Hf", 0.2222, 0.789, 0.0027], ["Hf", 0.7178, 0.7847, 0.0248], ["O", 0.3497, 0.2137, 0.7696], ["O", 0.7924, 0.6416, 0.1083], ["Si", 0.6415, 0.7073, 0.4848], ["N", 0.0895, 0.7913, 0.1488], ["O", 0.8142, 0.8997, 0.147], ["Hf", 0.1653, 0.2699, 0.7235], ["Hf", 0.3077, 0.0144, 0.7921], ["O", 0.334, 0.6969, 0.8702], ["O", 0.0431, 0.6572, 0.7393], ["Si", 0.778, 0.5039, 0.526], ["N", 0.5568, 0.5746, 0.2215], ["N", 0.5267, 0.2591, 0.9343], ["O", 0.5733, 0.0292, 0.618], ["O", 0.3165, 0.9336, 0.9521], ["Hf", 0.2073, 0.8121, 0.287], ["O", 0.8131, 0.288, 0.8922], ["Hf", 0.4735, 0.7232, 0.2639], ["Hf", 0.3942, 0.3815, 0.8647], ["O", 0.507, 0.801, 0.7142], ["O", 0.3722, 0.4512, 0.4785], ["O", 0.534, 0.7567, 0.9844], ["N", 0.4624, 0.0742, 0.1246], ["Hf", 0.5425, 0.46, 0.0873], ["Hf", 0.3985, 0.0413, 0.2944], ["O", 0.9853, 0.3885, 0.5082], ["O", 0.2734, 0.6966, 0.6194], ["N", 0.6419, 0.5641, 0.5399], ["O", 0.305, 0.6606, 0.3108], ["Hf", 0.7161, 0.9138, 0.3011], ["O", 0.859, 0.5363, 0.8097], ["O", 0.783, 0.154, 0.5463], ["O", 0.9159, 0.2889, 0.2619], ["O", 0.6344, 0.5274, 0.943], ["O", 0.8551, 0.8909, 0.7388], ["O", 0.1596, 0.5027, 0.6199], ["N", 0.4924, 0.0085, 0.8381], ["O", 0.5546, 0.2696, 0.6112], ["O", 0.3908, 0.4825, 0.0035], ["Hf", 0.2717, 0.3058, 0.4116], ["O", 0.6806, 0.1699, 0.0995], ["O", 0.7265, 0.4112, 0.1369], ["Hf", 0.8755, 0.717, 0.7938], ["Hf", 0.9885, 0.4224, 0.3437], ["Hf", 0.837, 0.2398, 0.702], ["N", 0.7167, 0.1142, 0.7773], ["O", 0.1799, 0.2343, 0.2747], ["O", 0.2056, 0.2483, 0.5567], ["O", 0.9623, 0.1169, 0.6719], ["O", 0.1306, 0.6403, 0.9566], ["O", 0.6335, 0.2906, 0.3788], ["Hf", 0.4796, 0.8888, 0.5344], ["Hf", 0.1996, 0.8552, 0.5715], ["Hf", 0.6592, 0.9166, 0.7475], ["Si", 0.531, 0.199, 0.0757], ["O", 0.1672, 0.457, 0.3665], ["N", 0.4999, 0.7313, 0.4417], ["O", 0.0376, 0.9295, 0.5881], ["O", 0.1505, 0.1107, 0.8032], ["N", 0.4573, 0.5004, 0.7437], ["N", 0.7351, 0.7214, 0.3621], ["O", 0.337, 0.9712, 0.6207], ["O", 0.041, 0.1015, 0.3953], ["O", 0.3213, 0.8922, 0.4189], ["Hf", 0.6178, 0.1431, 0.4707], ["Hf", 0.7674, 0.1167, 0.9463], ["Hf", 0.9296, 0.7218, 0.4176], ["Hf", 0.9791, 0.9294, 0.0712], ["N", 0.9015, 0.7661, 0.9618], ["O", 0.9225, 0.0417, 0.9312], ["O", 0.7894, 0.3987, 0.6253], ["O", 0.7533, 0.0911, 0.3315], ["N", 0.5505, 0.9834, 0.383], ["O", 0.1811, 0.8824, 0.7494], ["Hf", 0.9859, 0.6449, 0.0753], ["Hf", 0.5137, 0.4414, 0.5849], ["O", 0.6956, 0.7413, 0.8294], ["O", 0.3472, 0.8196, 0.1526], ["Hf", 0.5392, 0.1648, 0.7684], ["O", 0.0969, 0.9044, 0.9414], ["Hf", 0.4847, 0.9335, 0.0087], ["Hf", 0.0221, 0.9756, 0.778], ["O", 0.7981, 0.4574, 0.3867], ["O", 0.9535, 0.4774, 0.0417], ["O", 0.8762, 0.8965, 0.4074], ["O", 0.5979, 0.8413, 0.1769]]}, "structure_after_r2scan": {"lattice_angstrom": [[11.578, 0.162, 0.272], [0.162, 11.098, 0.028], [0.272, 0.028, 11.007]], "sites_fractional": [["Hf", 0.9121, 0.9891, 0.5536], ["Hf", 0.2352, 0.5932, 0.4574], ["Hf", 0.7539, 0.5615, 0.2324], ["O", 0.6772, 0.9564, 0.949], ["Hf", 0.5209, 0.6587, 0.8268], ["O", 0.2228, 0.4323, 0.8376], ["Hf", 0.9887, 0.4934, 0.6468], ["Si", 0.096, 0.0834, 0.3262], ["O", 0.9519, 0.5793, 0.2511], ["N", 0.1145, 0.7433, 0.4335], ["O", 0.9961, 0.047, 0.2378], ["Hf", 0.7299, 0.2624, 0.2503], ["O", 0.2113, 0.0142, 0.2628], ["O", 0.3554, 0.2068, 0.3698], ["O", 0.5301, 0.3111, 0.1849], ["O", 0.9989, 0.336, 0.7446], ["O", 0.6625, 0.8379, 0.5143], ["N", 0.8882, 0.6089, 0.5345], ["Hf", 0.8162, 0.4623, 0.9401], ["Hf", 0.2156, 0.6099, 0.7695], ["Hf", 0.2291, 0.8002, 0.9946], ["Hf", 0.7217, 0.7901, 0.014], ["O", 0.3492, 0.2227, 0.7896], ["O", 0.8049, 0.6337, 0.0694], ["Si", 0.6419, 0.7016, 0.457], ["N", 0.0825, 0.7827, 0.1581], ["O", 0.809, 0.8863, 0.1521], ["Hf", 0.1644, 0.2809, 0.7519], ["Hf", 0.3151, 0.0291, 0.7945], ["O", 0.3419, 0.7004, 0.861], ["O", 0.051, 0.6488, 0.7271], ["Si", 0.7813, 0.5038, 0.5175], ["N", 0.5798, 0.5766, 0.2051], ["N", 0.5241, 0.2767, 0.9465], ["O", 0.5697, 0.0281, 0.6217], ["O", 0.3221, 0.9448, 0.9531], ["Hf", 0.2068, 0.8162, 0.2845], ["O", 0.8178, 0.29, 0.8865], ["Hf", 0.4736, 0.7159, 0.2411], ["Hf", 0.3911, 0.3945, 0.8687], ["O", 0.5226, 0.7951, 0.7035], ["O", 0.3653, 0.4488, 0.4754], ["O", 0.5405, 0.7582, 0.982], ["N", 0.4544, 0.0836, 0.1281], ["Hf", 0.557, 0.4568, 0.0725], ["Hf", 0.3863, 0.0519, 0.3006], ["O", 0.9942, 0.3705, 0.5021], ["O", 0.2713, 0.7037, 0.6079], ["N", 0.645, 0.5647, 0.5301], ["O", 0.3076, 0.6614, 0.3012], ["Hf", 0.7007, 0.908, 0.3126], ["O", 0.8629, 0.5557, 0.7894], ["O", 0.7984, 0.1349, 0.5467], ["O", 0.8972, 0.28, 0.2434], ["O", 0.6413, 0.5275, 0.9211], ["O", 0.8139, 0.9003, 0.6871], ["O", 0.1677, 0.4873, 0.6121], ["N", 0.4932, 0.0176, 0.8431], ["O", 0.5452, 0.2674, 0.6136], ["O", 0.4077, 0.5055, 0.0035], ["Hf", 0.2364, 0.3152, 0.441], ["O", 0.6741, 0.1627, 0.0998], ["O", 0.7358, 0.4065, 0.1151], ["Hf", 0.8877, 0.7388, 0.7626], ["Hf", 0.9903, 0.3945, 0.3302], ["Hf", 0.8453, 0.2377, 0.6972], ["N", 0.7124, 0.1271, 0.7778], ["O", 0.1141, 0.229, 0.3347], ["O", 0.2073, 0.229, 0.5907], ["O", 0.9624, 0.1004, 0.7006], ["O", 0.1385, 0.6561, 0.9416], ["O", 0.6311, 0.3013, 0.4006], ["Hf", 0.4763, 0.8883, 0.5271], ["Hf", 0.1916, 0.8649, 0.577], ["Hf", 0.6464, 0.9208, 0.7515], ["Si", 0.5311, 0.2035, 0.0853], ["O", 0.159, 0.4644, 0.3571], ["N", 0.5045, 0.7321, 0.4165], ["O", 0.0205, 0.875, 0.6549], ["O", 0.1528, 0.1174, 0.8272], ["N", 0.4584, 0.4981, 0.7326], ["N", 0.748, 0.7101, 0.3401], ["O", 0.3342, 0.9703, 0.6226], ["O", 0.0765, 0.0202, 0.4625], ["O", 0.318, 0.8931, 0.416], ["Hf", 0.6294, 0.14, 0.4825], ["Hf", 0.7677, 0.1221, 0.9479], ["Hf", 0.9374, 0.7133, 0.3884], ["Hf", 0.9739, 0.9342, 0.1057], ["N", 0.9179, 0.7923, 0.9335], ["O", 0.9214, 0.0479, 0.9611], ["O", 0.7945, 0.3975, 0.6197], ["O", 0.7344, 0.0906, 0.3253], ["N", 0.535, 0.0062, 0.3893], ["O", 0.1926, 0.8863, 0.7721], ["Hf", 0.993, 0.6481, 0.0518], ["Hf", 0.5133, 0.4379, 0.5619], ["O", 0.7078, 0.7475, 0.8256], ["O", 0.3447, 0.8211, 0.1395], ["Hf", 0.5424, 0.1778, 0.7785], ["O", 0.109, 0.9352, 0.9826], ["Hf", 0.4816, 0.9365, 0.0156], ["Hf", 0.0375, 0.9785, 0.8209], ["O", 0.8047, 0.4494, 0.3764], ["O", 0.9699, 0.4795, 0.0081], ["O", 0.8761, 0.8869, 0.4098], ["O", 0.5907, 0.8522, 0.1766]]}, "run_times": ["r²SCAN and HSE06 on the channel's crystal in our DFT code (8 atoms): 8 s on 16 vCPUs (Intel Xeon).", "melt, quench and vibrations of the glass with PET-MAD, 6 runs (107 atoms): 871 to 2,624 s each on 4 vCPUs (AMD EPYC, Intel Xeon).", "r²SCAN relaxation of the glass in our DFT code, 6 runs (107 atoms): 244 to 1,054 s each on 16 vCPUs (AMD EPYC, Intel Xeon).", "levels of the glass in our DFT code, once with HSE06 and twice with dielectric-dependent PBE0, 6 runs (107 atoms): 476 to 722 s each on 16 vCPUs (AMD EPYC, Intel Xeon).", "melt and quench of the insulator on the channel with PET-MAD, 10 runs (272 atoms): 1,197 to 1,606 s each on 16 vCPUs (AMD EPYC).", "r²SCAN relaxation of the stack in our DFT code, 10 runs (368 atoms): 251 to 639 s each on 16 vCPUs (Intel Xeon)."]}